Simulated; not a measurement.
{"material": "amorphous Sc₀.₉Hf₀.₁O₁.₅₅ on Si", "family": "amorphous insulators on silicon, germanium and other cubic channels", "design": {"channel": "Si", "host": "Sc", "guest": "Hf", "share": 0.1, "nitrogen": 0}, "what": "one cell of amorphous Sc₀.₉Hf₀.₁O₁.₅₅", "formula": "Hf4Sc36O62", "method": "Quenched from the melt with the learned potential PET-MAD, which also gave the vibrations, and relaxed with its cell in r²SCAN (our DFT code). The gap with vibrations is from one snapshot, so its difference from the gap at rest is noisy. A gap is at Γ. It passes over one filled level for every 20 anions, and up to as many empty ones that are spread over fewer than ten atoms. Our DFT code is version 0.2.0, and VASP is version 6.6.1, in our patched build r10. PET-MAD gives forces in two ways, as the gradient of its energy and by a quicker direct prediction, which needn't agree with it. This cell was quenched with the gradient, and the glasses in the method's own check against measurements with the direct forces. The optical permittivity is from r²SCAN in VASP.", "check_against_measurements": {"summary": "This method failed its check, against internal photoemission from one group on 12 channels and photoemission from seven groups on silicon. Between channels, a change in the insulator's conduction edge over the channel's valence edge was 0.68 eV off (root mean square), where 0.5 was allowed and predicting no change gives 0.70. A change of insulator was 0.69 eV off for electrons, against 0.64, and 0.87 for holes, against 0.92. Without silica, both were about twice as far off as predicting no change. Against internal photoemission, the conduction edges of insulators other than silica lay 0.5 eV too low on silicon, on average, and 0.5 eV too high on germanium. Barriers for holes were 0.7 eV too high on average, and Al₂O₃'s and HfO₂'s on silicon 0.9 to 2.3 eV too high. Nine of the alloy channels weren't compared, SiGe among them. The channel's gap, which the barrier for electrons subtracts, is unchecked, as are the density, the permittivity and the bonds.", "properties": {}}, "caveats": ["By our own rule, a cell is partly crystallised if its cations' strongest Bragg peak is over half a perfect crystal's. Glassy ones have 0.15 to 0.4 of it, and some lie between.", "The hybrid's gaps of these glasses can miss those of real films by about 2 eV either way. Silica's is 9.9 eV against a measured 8.9 (Afanas'ev and Stesmans, 2000)."], "quench_ps": 13.8, "partly_crystallised": false, "density_g_cm3": 4.326, "optical_permittivity_zz": 4.134, "gap_ev": {"r2scan": 4.355, "hse06": 5.535, "dielectric_dependent_pbe0": 6.219, "dielectric_dependent_pbe0_with_vibrations": 5.864}, "cations": {"Hf": {"anions_around": 6.5, "median_bond_angstrom": 2.13}, "Sc": {"anions_around": 5.75, "median_bond_angstrom": 2.101}}, "largest_force_left_ev_angstrom": 0.028, "structure_from_learned_potential": {"lattice_angstrom": [[10.851, 0.0, 0.0], [0.0, 10.851, 0.0], [0.0, 0.0, 10.851]], "sites_fractional": [["O", 0.3352, 0.5056, 0.4869], ["Sc", 0.4388, 0.8901, 0.0801], ["Sc", 0.5488, 0.9127, 0.3974], ["Sc", 0.5947, 0.658, 0.02], ["O", 0.3647, 0.3093, 0.8961], ["O", 0.159, 0.3387, 0.4696], ["O", 0.9393, 0.9442, 0.8993], ["Sc", 0.9642, 0.9866, 0.4865], ["Sc", 0.5303, 0.9192, 0.7504], ["Sc", 0.4591, 0.1675, 0.6229], ["O", 0.8868, 0.457, 0.0748], ["O", 0.4931, 0.4051, 0.3449], ["Sc", 0.0429, 0.4291, 0.8685], ["Sc", 0.2064, 0.8881, 0.667], ["O", 0.6271, 0.5385, 0.1532], ["O", 0.3839, 0.8039, 0.7004], ["O", 0.5359, 0.7649, 0.1765], ["O", 0.9443, 0.5973, 0.5181], ["Sc", 0.0281, 0.6588, 0.3654], ["O", 0.2811, 0.984, 0.529], ["Sc", 0.1188, 0.8707, 0.9414], ["Hf", 0.3459, 0.694, 0.8578], ["O", 0.6794, 0.5374, 0.3951], ["O", 0.4966, 0.795, 0.9121], ["O", 0.6977, 0.921, 0.8151], ["Sc", 0.7721, 0.4648, 0.2471], ["O", 0.7761, 0.2999, 0.5387], ["Sc", 0.7595, 0.6552, 0.5166], ["O", 0.3374, 0.2025, 0.3478], ["Sc", 0.8587, 0.8959, 0.7319], ["O", 0.4234, 0.7647, 0.418], ["O", 0.688, 0.7949, 0.4084], ["Sc", 0.3246, 0.4072, 0.0516], ["O", 0.4864, 0.3495, 0.659], ["O", 0.4247, 0.5533, 0.9597], ["O", 0.2089, 0.3025, 0.172], ["O", 0.3829, 0.97, 0.2488], ["Sc", 0.2058, 0.154, 0.4819], ["O", 0.3636, 0.5567, 0.7268], ["O", 0.1182, 0.0144, 0.0758], ["O", 0.8535, 0.9561, 0.1622], ["Sc", 0.7898, 0.5355, 0.771], ["Sc", 0.9499, 0.2885, 0.476], ["O", 0.0218, 0.8641, 0.6349], ["Sc", 0.9041, 0.6431, 0.0384], ["O", 0.8374, 0.7144, 0.6884], ["Hf", 0.2661, 0.1206, 0.1839], ["O", 0.2802, 0.2149, 0.6526], ["O", 0.1097, 0.486, 0.7039], ["Hf", 0.5021, 0.1629, 0.9726], ["O", 0.7, 0.2886, 0.1907], ["O", 0.9688, 0.2134, 0.1367], ["Sc", 0.7582, 0.9518, 0.988], ["O", 0.8728, 0.6408, 0.2426], ["O", 0.6658, 0.5418, 0.6332], ["O", 0.1217, 0.5295, 0.273], ["O", 0.7594, 0.7587, 0.0437], ["O", 0.147, 0.0299, 0.3208], ["O", 0.8757, 0.1279, 0.3846], ["Sc", 0.2874, 0.4033, 0.3382], ["O", 0.3496, 0.5362, 0.1982], ["O", 0.3374, 0.068, 0.012], ["O", 0.56, 0.219, 0.4785], ["O", 0.665, 0.5385, 0.8938], ["O", 0.5542, 0.9933, 0.5715], ["Sc", 0.202, 0.6444, 0.1416], ["Sc", 0.0392, 0.9087, 0.2102], ["Sc", 0.0362, 0.3839, 0.1755], ["Sc", 0.9905, 0.1224, 0.9796], ["O", 0.0416, 0.1371, 0.5534], ["O", 0.955, 0.6049, 0.8548], ["Sc", 0.5138, 0.5893, 0.2852], ["Sc", 0.5041, 0.4372, 0.8218], ["O", 0.1804, 0.7173, 0.5449], ["Sc", 0.3563, 0.6671, 0.5628], ["O", 0.9427, 0.8406, 0.3605], ["Sc", 0.7687, 0.3269, 0.9843], ["O", 0.1856, 0.9926, 0.8139], ["O", 0.154, 0.4962, 0.0182], ["Sc", 0.2546, 0.1594, 0.8367], ["Sc", 0.7173, 0.1202, 0.4925], ["O", 0.606, 0.2995, 0.907], ["Sc", 0.8105, 0.1394, 0.2107], ["O", 0.1662, 0.7419, 0.8022], ["O", 0.5825, 0.011, 0.041], ["O", 0.867, 0.3744, 0.8332], ["O", 0.8155, 0.9964, 0.588], ["O", 0.1649, 0.7733, 0.2776], ["O", 0.4364, 0.2456, 0.1279], ["Sc", 0.2751, 0.8806, 0.3744], ["O", 0.2808, 0.7798, 0.0216], ["O", 0.04, 0.7586, 0.0767], ["O", 0.4599, 0.0864, 0.796], ["Sc", 0.7799, 0.8009, 0.2466], ["Sc", 0.2649, 0.4081, 0.6263], ["Hf", 0.033, 0.6644, 0.6745], ["O", 0.6441, 0.0584, 0.3205], ["O", 0.0996, 0.2453, 0.8924], ["Sc", 0.5304, 0.234, 0.2902], ["O", 0.9222, 0.3816, 0.3218], ["O", 0.7996, 0.1402, 0.9912], ["Sc", 0.6111, 0.3993, 0.5174]]}, "structure_after_r2scan": {"lattice_angstrom": [[11.032, -0.022, -0.182], [-0.022, 10.568, 0.054], [-0.182, 0.054, 10.949]], "sites_fractional": [["O", 0.3329, 0.5009, 0.4897], ["Sc", 0.4418, 0.8904, 0.0818], ["Sc", 0.5486, 0.9101, 0.3951], ["Sc", 0.5973, 0.6564, 0.0162], ["O", 0.363, 0.3078, 0.896], ["O", 0.1519, 0.3406, 0.4616], ["O", 0.9407, 0.949, 0.9025], ["Sc", 0.9574, 0.9818, 0.4902], ["Sc", 0.5306, 0.9169, 0.7512], ["Sc", 0.4562, 0.1646, 0.6172], ["O", 0.8917, 0.454, 0.0749], ["O", 0.493, 0.4097, 0.347], ["Sc", 0.04, 0.4316, 0.8714], ["Sc", 0.2074, 0.8873, 0.6664], ["O", 0.6276, 0.5379, 0.1525], ["O", 0.3818, 0.8018, 0.7045], ["O", 0.5532, 0.7717, 0.1816], ["O", 0.9456, 0.5995, 0.515], ["Sc", 0.0255, 0.6562, 0.362], ["O", 0.2845, 0.9852, 0.5306], ["Sc", 0.1235, 0.8722, 0.943], ["Hf", 0.3435, 0.691, 0.8603], ["O", 0.6845, 0.5371, 0.3916], ["O", 0.4943, 0.7956, 0.9156], ["O", 0.6997, 0.918, 0.8141], ["Sc", 0.7733, 0.4649, 0.2479], ["O", 0.777, 0.3024, 0.5365], ["Sc", 0.7637, 0.6579, 0.5134], ["O", 0.3376, 0.206, 0.3491], ["Sc", 0.8597, 0.898, 0.7367], ["O", 0.4245, 0.7592, 0.4179], ["O", 0.6919, 0.7987, 0.4065], ["Sc", 0.3245, 0.4088, 0.0514], ["O", 0.5044, 0.3412, 0.6635], ["O", 0.4305, 0.551, 0.9604], ["O", 0.2097, 0.3027, 0.1684], ["O", 0.3853, 0.9669, 0.2515], ["Sc", 0.2028, 0.1529, 0.4741], ["O", 0.357, 0.5497, 0.7284], ["O", 0.1214, 0.0149, 0.0765], ["O", 0.8508, 0.9549, 0.1621], ["Sc", 0.7867, 0.5391, 0.7698], ["Sc", 0.9484, 0.2877, 0.4773], ["O", 0.0213, 0.8652, 0.6395], ["Sc", 0.9044, 0.6459, 0.0375], ["O", 0.8399, 0.7143, 0.6843], ["Hf", 0.2682, 0.119, 0.1821], ["O", 0.2796, 0.221, 0.6486], ["O", 0.0987, 0.482, 0.7044], ["Hf", 0.4941, 0.1612, 0.9716], ["O", 0.698, 0.29, 0.1947], ["O", 0.9747, 0.2012, 0.151], ["Sc", 0.7574, 0.9563, 0.9856], ["O", 0.8731, 0.6429, 0.2375], ["O", 0.6644, 0.5503, 0.6288], ["O", 0.1227, 0.5282, 0.2696], ["O", 0.759, 0.7593, 0.0388], ["O", 0.1533, 0.0314, 0.3178], ["O", 0.8711, 0.1267, 0.3888], ["Sc", 0.2902, 0.4049, 0.3363], ["O", 0.3509, 0.5399, 0.1971], ["O", 0.3383, 0.0592, 0.0141], ["O", 0.5588, 0.2176, 0.4768], ["O", 0.6686, 0.5337, 0.8951], ["O", 0.5537, 0.9879, 0.5726], ["Sc", 0.2003, 0.6464, 0.1423], ["Sc", 0.0373, 0.9115, 0.2113], ["Sc", 0.0353, 0.3778, 0.1819], ["Sc", 0.99, 0.1255, 0.985], ["O", 0.0451, 0.1333, 0.5506], ["O", 0.9527, 0.6095, 0.8559], ["Sc", 0.5191, 0.592, 0.2832], ["Sc", 0.5, 0.4318, 0.8211], ["O", 0.1832, 0.718, 0.5504], ["Sc", 0.3581, 0.6651, 0.5661], ["O", 0.9458, 0.8408, 0.3605], ["Sc", 0.7632, 0.3356, 0.9791], ["O", 0.1864, 0.9922, 0.8123], ["O", 0.1604, 0.5019, 0.0123], ["Sc", 0.25, 0.1637, 0.8296], ["Sc", 0.7159, 0.1208, 0.4933], ["O", 0.6014, 0.2955, 0.9103], ["Sc", 0.81, 0.1407, 0.213], ["O", 0.1663, 0.739, 0.8042], ["O", 0.5854, 0.0121, 0.0386], ["O", 0.8641, 0.3751, 0.8339], ["O", 0.8152, 0.9977, 0.5922], ["O", 0.1621, 0.7741, 0.2801], ["O", 0.4334, 0.245, 0.128], ["Sc", 0.2767, 0.8798, 0.3758], ["O", 0.2839, 0.7789, 0.023], ["O", 0.0424, 0.7599, 0.0762], ["O", 0.4558, 0.0842, 0.7937], ["Sc", 0.7704, 0.8003, 0.2399], ["Sc", 0.2444, 0.4103, 0.6195], ["Hf", 0.03, 0.6662, 0.6748], ["O", 0.6414, 0.0599, 0.3201], ["O", 0.0994, 0.246, 0.8947], ["Sc", 0.5318, 0.2341, 0.2892], ["O", 0.9234, 0.3821, 0.3227], ["O", 0.8036, 0.1473, 0.9962], ["Sc", 0.6116, 0.3997, 0.5177]]}, "run_times": ["r²SCAN and HSE06 on the channel's crystal in our DFT code (8 atoms): 26 s on 16 vCPUs (Intel Xeon).", "melt and quench of the insulator on the channel with PET-MAD, 10 runs (224 atoms): 501 to 1,150 s each on 16 vCPUs (AMD EPYC, Intel Xeon).", "r²SCAN relaxation of the stack in our DFT code, 10 runs (224 atoms): 119 to 291 s each on 16 vCPUs (AMD EPYC, Intel Xeon).", "melt, quench and vibrations of the glass with PET-MAD, on its energy's gradient, 6 runs (102 atoms): 3,216 to 3,422 s each on 4 vCPUs (AMD EPYC).", "r²SCAN relaxation of the glass in our DFT code, 6 runs (102 atoms): 99 to 364 s each on 16 vCPUs (AMD EPYC, Intel Xeon).", "levels of the glass in our DFT code, once with HSE06 and twice with dielectric-dependent PBE0, 6 runs (102 atoms): 212 to 529 s each on 16 vCPUs (AMD EPYC, Intel Xeon)."]}